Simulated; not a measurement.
{"formula": "Li2VF5·H2O", "space_group": "P-1", "property": "Bader charges", "method": {"name": "r²SCAN+U (U = 1 eV on V), with Bader's analysis of the density", "program": "our DFT code", "known_error": "In our tests on over 100 crystals, our DFT code's and VASP's mean charges of an element differed by 0.01 e in the median, and by about 0.3 e at most, in perchlorates, where our DFT code's match a calculation with all the electrons."}, "notes": ["A Bader charge is not an oxidation state: in a salt it's usually smaller, and in an alloy it also counts how the atoms share the space.", "Our own script averages the atoms' charges, and gives any maximum of the density on a bond between two like atoms of a non-metal or metalloid to those atoms.", "The remaining notes are on the crystal's structure and ground state.", "In our tests on five chlorides and bromides, the gap in r²SCAN with a U was up to 1.5 eV too narrow. We have tested no fluoride, whose gap may be several eV too narrow.", "r²SCAN+U can choose the wrong magnetic order, or give one to a crystal that really has none."], "caution": "The crystal's structure or ground state is in some doubt; see the notes after the results.", "values": {"mean_charges_e": {"Li": 0.92, "V": 2.11, "O": -1.27, "H": 0.66, "F": -0.8}, "mean_basin_volumes_Å3": {"Li": 3.1, "V": 7.9, "O": 15.2, "H": 1.6, "F": 15.4}}, "structure": {"cell": {"a": 5.199, "b": 5.736, "c": 7.783, "alpha": 86.65, "beta": 86.16, "gamma": 71.24}, "sites": [["Li", "2i", 0.172, 0.2768, 0.0412], ["Li", "2i", 0.2541, 0.1936, 0.4305], ["V", "2i", 0.2959, 0.7366, 0.2507], ["O", "2i", 0.469, 0.6357, 0.7102], ["H", "2i", 0.3123, 0.6699, 0.6376], ["H", "2i", 0.4011, 0.7141, 0.8198], ["F", "2i", 0.0592, 0.6069, 0.1342], ["F", "2i", 0.0915, 0.0929, 0.2238], ["F", "2i", 0.1085, 0.7012, 0.4669], ["F", "2i", 0.4657, 0.151, 0.6276], ["F", "2i", 0.4723, 0.7649, 0.0298]], "relaxed_in": "r²SCAN+U (U = 1 eV on V)", "starting_structure": "a calculated one from the Alexandria database"}, "ground_state": {"method": "r²SCAN+U", "program": "our DFT code", "energy_above_hull_meV_per_atom": 25, "magnetic_order": "ferromagnetic", "kind_of_order_is_decided_in_this_method": false}, "notes_on_the_results": {"notes": ["The remaining notes are on the crystal's structure and ground state.", "Started from a learned potential's guess instead, DFT relaxes the crystal into another form, with space group P-1 and 9.91 Å³ per atom, which is 5 meV per atom lower.", "The magnetic order is undecided, since the lowest states are too close to rank with confidence."]}, "run_times": {"this_property": ["Our DFT code, r²SCAN+U single point with Bader charges (22 atoms, 168 k-points, spin-polarised): 50 s on 16 vCPUs (Intel Xeon)."]}}